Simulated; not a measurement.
{"formula": "BaYBO4", "space_group": "P2_1/m", "property": "spin–orbit splittings at the band edges", "method": {"name": "r²SCAN with spin–orbit coupling", "program": "dft", "known_error": "In our tests on 11 semiconductors with no atom heavier than tellurium, r²SCAN's split-off energies were typically 5% under the measured ones (in Carrier and Wei, arXiv:cond-mat/0403409), while its gaps are usually too narrow, and its spin splittings have had only one test against measurement (Sakano et al., arXiv:1205.3005)."}, "notes": ["The bands, and so the gap, were made self-consistent with spin–orbit coupling, with no atom moved.", "The crystal has an inversion, which with time reversal keeps every level twofold, so no band's spins are split.", "Coordinates of k are in the reciprocal axes of the conventional cell.", "The remaining notes are on the crystal's structure and ground state.", "The gap in r²SCAN is typically 20 to 30% too narrow, by our tests."], "structure": {"cell": {"a": 4.941, "b": 5.362, "c": 7.283, "beta": 111.33}, "sites": [["Ba", "2e", 0.1776, 0.25, 0.4135], ["Y", "2e", 0.2852, 0.25, 0.9679], ["B", "2e", 0.6924, 0.25, 0.8119], ["O", "2e", 0.8685, 0.25, 0.0298], ["O", "2e", 0.8755, 0.25, 0.692], ["O", "4f", 0.4983, 0.5246, 0.2242]], "relaxed_in": "r²SCAN", "starting_structure": "a calculated one from the Alexandria database"}, "values": {"r²SCAN_gap_without_the_coupling_eV": 5.16, "r²SCAN_gap_with_the_coupling_eV": 5.16, "valence_top_at": "near k = (0.17, 0, −0.46)", "conduction_bottom_at": "near k = (0.33, 0, −0.04)", "valence_spin_splitting_meV": 0, "valence_spin_splitting_coefficient_α_eV_Å": 0, "conduction_spin_splitting_meV": 0, "conduction_spin_splitting_coefficient_α_eV_Å": 0}, "ground_state": {"method": "r²SCAN", "program": "dft", "energy_above_hull_meV_per_atom": 66, "magnetic_order": "none"}, "notes_on_the_results": {"notes": ["Without the coupling, neither edge is a threefold level that lies clear of the other bands, so no split-off energy is given."]}, "run_times": {"this_property": ["r²SCAN+SOC single point with band energies (14 atoms, 60 k-points, with a search for the band edges over many further k-points): 17 s on 16 vCPUs (AMD EPYC)."]}}